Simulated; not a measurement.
{"formula": "Cd2ZnTe3", "space_group": "Cc", "property": "point defect", "of": {"defect": "Cd on Zn's site"}, "method": {"name": "r²SCAN+rVV10 supercell at one k-point, searched from several starting structures in PBEsol, corrected for its size, and set against HSE06's band edges", "program": "VASP 6.6.1, with our DFT code for the band edges and the permittivity, and pydefect 0.10.1 for the correction", "known_error": "This sort of defect wasn't checked systematically, but donors' levels deeper than 0.1 eV were 0.4 eV from measured ones on average, and anion vacancies' 0.6 eV; formation energies were 0.5 eV off for Schottky and Frenkel pairs, nearly all in halides, and a like calculation of neutral oxygen vacancies was 0.8 eV off."}, "notes": ["Charges from +2 to −2 were calculated, in a supercell of 48 atoms whose images lie 11.9 Å apart. There, at one mean-value k-point, away from Γ, VASP relaxed 15 defect structures with PBEsol, and then, with r²SCAN+rVV10, the best at each charge that the defect held. A relaxation stops, often at its first step in the second functional, once it is predicted to gain under 4 meV more in the first or 8 meV in the second, and that gain is counted. One that runs out of steps may have up to 50 meV left. The size correction (after Kumagai and Oba) uses a static permittivity of 10.5 to 10.6 by axis.", "An electron that might trap itself beside it wasn't sought. Only the nearest neighbours are listed, so longer bonds may be left out.", "The remaining notes are on the crystal's structure and ground state.", "The gap in r²SCAN+rVV10 is typically 20 to 30% too narrow, by our tests.", "With spin–orbit coupling a gap in r²SCAN+rVV10 is usually too narrow, so it needn't be nearer the real one than the gap without."], "structure": {"cell": {"a": 7.791, "b": 13.542, "c": 7.771, "beta": 109.16}, "sites": [["Cd", "4a", 0, 0.0845, 0], ["Cd", "4a", 0.0022, 0.2542, 0.4994], ["Zn", "4a", 0.0006, 0.4203, 0.9987], ["Te", "4a", 0.1166, 0.4253, 0.3602], ["Te", "4a", 0.1208, 0.2601, 0.8823], ["Te", "4a", 0.1423, 0.0843, 0.3832]], "relaxed_in": "r²SCAN+rVV10", "starting_structure": "a calculated one from the Alexandria database"}, "values": {"host_band_gap_eV": 1.76, "stable_charges": [0], "transition_levels": [], "formation_energy_with_fermi_level_at_valence_band_top_eV": {"0": 0.04}, "formation_energy_with_fermi_level_in_mid_gap_eV": 0.04, "growth_for_these_energies": {"favours_the_defect": "most", "chemical_potentials_from_elements_at_0_K_eV": {"Cd": 0.0, "Zn": -0.04}, "in_equilibrium_with": ["solid CdTe from the Materials Project", "solid ZnTe from the Materials Project"]}}, "ground_state": {"method": "r²SCAN+rVV10", "program": "our DFT code", "energy_above_hull_meV_per_atom": 4, "magnetic_order": "none"}, "notes_on_the_results": {"notes": ["Aligned by the mean electrostatic potential, HSE06's valence-band top lies 0.23 eV below r²SCAN+rVV10's, and its conduction-band bottom 0.20 eV above r²SCAN+rVV10's, whose gap is 1.33 eV with the supercell's settings. These values leave out spin–orbit coupling, which narrows the ground state's gap by 0.26 eV. Unless it is said below, a deep level stays put while those edges move, so its depth changes by that edge's shift.", "The defect is neutral at every Fermi level, with no level in the gap.", "At a charge of 0, it has 4 Te at 2.79 Å, where Zn had 4 Te at 2.64 Å.", "These energies put the crystal 4 meV per atom above its competing phases of other formulas, which is within the functional's error, so it is taken as level with them, which narrows the chemical potentials' range or fixes them."]}, "run_times": {"this_property": ["Our DFT code, r²SCAN single point, 2 runs (12 atoms): 16 s (3×3×3 k-mesh) and 49 s (108 k-points) on 4 vCPUs (AMD EPYC).", "Our DFT code, r²SCAN single point with band energies (12 atoms, 3×3×3 k-mesh, bands at 80 k-points): 20 s on 16 vCPUs (AMD EPYC).", "Our DFT code, r²SCAN single point with band energies, 2 runs (12 atoms): 19 s (3×3×3 k-mesh, bands at 5 k-points) and 30 s (60 k-points, bands at 4 k-points) on 4 vCPUs.", "Our DFT code, HSE06 single point (12 atoms, 36 k-points): 2.8 min on 16 vCPUs (AMD EPYC).", "Our DFT code, r²SCAN DFPT Γ-point phonons, permittivity and Born charges with their ground state (12 atoms, 4×4×4 k-mesh, 6×6×6 k-mesh for the density and further k-points of its own for the field's response): 3.5 min on 16 vCPUs (AMD EPYC).", "pydefect, finite-size charge corrections, 12 runs: 2 to 3 s each on 4 vCPUs (AMD EPYC), summing to 28 s.", "Its runs, timed or not, include those on the perfect crystal, and any on an element, but not those behind its hull of competing phases."]}}